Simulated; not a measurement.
{"formula": "CsLi6IrO6", "space_group": "R-3m", "property": "Mössbauer parameters", "of": {"nucleus": "193Ir"}, "method": {"name": "r²SCAN", "program": "dft", "known_error": "These runs use the DFT code's usual PAW data, as the ground state did."}, "notes": ["The hyperfine field rests on the calculated magnetic order, leaves out its orbital and dipolar parts, which can be as large, and isn't given as a value. It has hardly been tested at this nucleus, and may be several times off.", "Spin–orbit coupling is left out, which can move the gradients at and beside Ir. In our tests it moved some heavy elements' by next to nothing, and Bi's in Bi₂Se₃ by over half.", "The gradients are those of the magnetic state, whose order, uneven filling of the orbitals or slight distortion can give a site a gradient or an asymmetry that the structure's symmetry forbids.", "The gradient at Ir depends on how its open d shell is filled, which spin–orbit coupling, left out here, can change. In our tests on four salts of Fe with nearly degenerate d orbitals, the splittings were mostly 1.6 to 3 times too large.", "The remaining notes are on the crystal's structure and ground state.", "The magnetic orders were compared without spin–orbit coupling, which is strong on Ir, and can change which is lowest.", "r²SCAN can choose the wrong magnetic order, or give one to a crystal that really has none."], "caution": "The crystal's structure or ground state is in some doubt; see the notes after the results.", "structure": {"cell": {"a": 8.298, "c": 7.275}, "sites": [["Cs", "3a", 0, 0, 0], ["Li", "18g", 0.3377, 0, 0.5], ["Ir", "3b", 0, 0, 0.5], ["O", "18h", 0.1172, 0.8828, 0.6513]], "relaxed_in": "r²SCAN", "starting_structure": "a calculated one, made by putting other elements into a structure from the Materials Project or the Crystallography Open Database and relaxing it with the learned potential PET-OMat"}, "values": {"sites": {"Ir": {"isomer_shift_mm_per_s": -0.2, "quadrupole_splitting_mm_per_s": 4.33, "Vzz_1e21_V_per_m2": 28.1, "asymmetry": 0.05, "Vzz_axis": "at 13° to its shortest bond (to O)", "contact_hyperfine_field_T": null}}}, "ground_state": {"method": "r²SCAN", "program": "dft", "energy_above_hull_meV_per_atom": 30, "magnetic_order": "antiferromagnetic", "kind_of_order_is_decided_in_this_method": false}, "notes_on_the_results": {"notes": ["The parameters are for atoms at rest. Velocities are for the γ ray of 73 keV. The splitting has the sign of eQVzz, for the ground level's tabulated quadrupole moment Q of +751 mb (Stone, IAEA, INDC(NDS)-0833, 2021).", "At Ir the calculation gives a contact hyperfine field of size 64.3 T.", "By Löwdin's projections in the DFT code, Ir's d orbitals hold 6.75 electrons, and dxy + dx²−y² − (dxz + dyz)/2 − dz² is +0.52, with z along the axis of Vzz. These counts move charge from anions to cations, so they compare only between sites with like neighbours, and to about 0.03 electron. A positive imbalance makes Vzz more positive, but uneven p orbitals, which aren't counted, often outweigh it.", "The isomer shift is against Ir metal, from the density at the nucleus by a straight line that is fitted to the measured shifts of 7 sites. So few sites make the known error itself unsure, and five of them are complex ions, which we calculated in salts of our own choice.", "The remaining notes are on the crystal's structure and ground state.", "The magnetic order is undecided, since the lowest states are too close to rank with confidence.", "A distortion to a lower symmetry strains the crystal by up to 1.2% and shifts atoms by up to 0.03 Å, which is averaged out in the structure that is given.", "Without a U, the gap in r²SCAN of a compound with moments on an open d shell can be several times too narrow.", "By the formula's charges, its Ir has four 5d electrons, and in an octahedron spin–orbit coupling usually leaves such an ion with no moment (J = 0). So the real crystal may well have no moments on Ir, and no order of them. In our tests K₂OsBr₆ and Ba₂YIrO₆ kept their moments even with the coupling, though both are really non-magnetic (Warzanowski et al., doi:10.1103/PhysRevB.108.125120, 2023; and Hammerath et al., arXiv:1707.06027, 2017)."]}, "run_times": {"this_property": ["r²SCAN single point with electric field gradients (28 atoms, 168 k-points, spin-polarised): 70 s on 16 vCPUs (Intel Xeon).", "r²SCAN single point (28 atoms, 168 k-points, spin-polarised): 70 s on 16 vCPUs (Intel Xeon).", "Together these used 37 vCPU-minutes."]}}